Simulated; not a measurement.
{"formula": "Zr(SO4)2", "space_group": "Pnma", "property": "electronic permittivity and Born charges", "method": {"name": "HSE06 perturbation theory, with the ions held, on the structure from r²SCAN", "program": "dft", "known_error": "In our tests of HSE06 on 19 crystals without moments, the electronic permittivity was typically 2% from the measured one, and at worst 35% too low."}, "notes": ["The indices and the reflectance, at normal incidence, hold well below the gap and above the vibrations, and the polarisability is by Clausius and Mossotti's relation. A single permittivity is a mean over directions, and the single index and the reflectance follow from the mean electronic permittivity. The principal indices are listed lowest first, and the birefringence is their spread.", "Tensors have x along a and y in the plane of a and b, and a Born tensor is that of the atom at its site's listed position, with a row for each direction of the field. An element's sites are numbered in the structure's order.", "The structure's stability wasn't tested in HSE06.", "The remaining notes are on the crystal's structure and ground state.", "The gap in r²SCAN is typically 20 to 30% too narrow, by our tests."], "structure": {"cell": {"a": 8.628, "b": 5.472, "c": 10.974}, "sites": [["Zr", "4c", 0.2448, 0.25, 0.1038], ["S", "4c", 0.1469, 0.25, 0.4075], ["S", "4c", 0.4989, 0.25, 0.6553], ["O", "4c", 0.0693, 0.25, 0.9675], ["O", "4c", 0.1081, 0.25, 0.747], ["O", "4c", 0.2613, 0.25, 0.3081], ["O", "4c", 0.4879, 0.25, 0.1428], ["O", "8d", 0.1052, 0.5334, 0.1622], ["O", "8d", 0.1672, 0.0297, 0.4825]], "relaxed_in": "r²SCAN", "starting_structure": "a calculated one from the Materials Project"}, "values": {"electronic_permittivity": 3.1, "refractive_index": 1.76, "principal_refractive_indices": [1.736, 1.767, 1.78], "birefringence": 0.044, "reflectance_below_the_gap": 0.076, "electronic_polarisability_Å3_per_formula_unit": 12.7, "electronic_permittivity_tensor": [[3.12, 0, 0], [0, 3.17, 0], [0, 0, 3.01]], "born_charges_e": [{"site": "Zr", "mean": 6.05, "tensor": [[6.13, 0, -0.32], [0, 6.32, 0], [0.09, 0, 5.69]]}, {"site": "S1", "mean": 4.52, "tensor": [[4.38, 0, 0.9], [0, 4.58, 0], [-0.66, 0, 4.59]]}, {"site": "S2", "mean": 4.41, "tensor": [[4.41, 0, -0.76], [0, 4.99, 0], [0.15, 0, 3.84]]}, {"site": "O1", "mean": -1.86, "tensor": [[-1.92, 0, -1.52], [0, -1.07, 0], [-1.04, 0, -2.58]]}, {"site": "O2", "mean": -1.32, "tensor": [[-1.36, 0, 0.42], [0, -1.1, 0], [0.58, 0, -1.49]]}, {"site": "O3", "mean": -1.81, "tensor": [[-1.43, 0, 0.48], [0, -1.01, 0], [0.87, 0, -2.99]]}, {"site": "O4", "mean": -1.97, "tensor": [[-3.77, 0, 0.42], [0, -1.0, 0], [0.08, 0, -1.14]]}, {"site": "O5", "mean": -2.08, "tensor": [[-2.02, 1.29, 0.15], [1.65, -3.14, -0.26], [0.17, -0.2, -1.08]]}, {"site": "O6", "mean": -1.93, "tensor": [[-1.2, 0.68, -0.6], [0.44, -2.71, 1.32], [-0.24, 1.18, -1.88]]}]}, "ground_state": {"method": "r²SCAN", "program": "dft", "energy_above_hull_meV_per_atom": 0, "magnetic_order": "none"}, "run_times": {"this_property": ["HSE06 single point (44 atoms, 8 k-points): 23 s on 16 vCPUs (AMD EPYC).", "HSE06 DFPT permittivity and Born charges with their ground state (44 atoms, 8 k-points, further k-points of its own for the field's response): 92 s on 32 vCPUs (AMD EPYC).", "Together these used 55 vCPU-minutes."]}}